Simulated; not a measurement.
{"formula": "Ba2AgPuO6", "space_group": "I4/m", "property": "magnetic ground state among collinear orders", "method": {"name": "r²SCAN+U (U = 1 eV on Pu)", "program": "dft", "known_error": "Our tests don't give its error for the magnetic order of a compound of Np or Pu, and it can choose the wrong order, or give one to a crystal that really has none."}, "notes": ["The moments are spins alone, and a site's is that within a sphere whose radius is about 0.4 of its atom's shortest bond.", "A label such as O1 counts that element's sites, in the structure's order.", "The values with spin–orbit coupling rest on a further run, with no atom moved and the spins started along c. All the others leave it out. A small change in an actinide's spin doesn't show that the coupling matters little.", "The moments on plutonium are the spins alone, without the orbital moment, which opposes the spin and is usually as large or larger. The real moments on plutonium, and their order, may be quite different, or they may vanish.", "With spin–orbit coupling a gap in r²SCAN+U is usually too narrow, so it needn't be nearer the real one than the gap without."], "caution": "Some of these results are doubtful; see the notes after them.", "structure": {"cell": {"a": 6.031, "c": 8.77}, "sites": [["Ag", "2a", 0, 0, 0], ["Ba", "4d", 0, 0.5, 0.25], ["Pu", "2b", 0, 0, 0.5], ["O", "4e", 0, 0, 0.2701], ["O", "8h", 0.2172, 0.3242, 0]], "relaxed_in": "r²SCAN+U (U = 1 eV on Pu)", "starting_structure": "a calculated one, made by putting other elements into a structure from the Materials Project or the Crystallography Open Database and relaxing it with the learned potential PET-OMat"}, "values": {"magnetic_order": "antiferromagnetic", "kind_of_order_is_decided_in_this_method": true, "net_moment_μB_per_formula_unit": 0.0, "site_moments_μB": {"Pu": [1.37, -1.37], "O1": [0.08, -0.08], "O2": [0.08, -0.08]}, "with_spin_orbit": {"sizes_of_spin_moments_μB": {"Pu": 1.23}}, "without_it_on_the_same_k_points": {"sizes_of_spin_moments_μB": {"Pu": 1.37}}, "list_of_orders": [{"order": "the ground state's order (spins opposed in half of the Pu–Pu pairs at 6.03 Å and half at 6.12 Å)", "energy_meV_per_magnetic_atom": -11.6}, {"order": "spins opposed in none of the Pu–Pu pairs at 6.03 Å and all at 6.12 Å", "energy_meV_per_magnetic_atom": -11.4}, {"order": "spins opposed in all of the Pu–Pu pairs at 6.03 Å and half at 6.12 Å", "energy_meV_per_magnetic_atom": -11.0}, {"order": "parallel spins", "energy_meV_per_magnetic_atom": 0}]}, "ground_state": {"method": "r²SCAN+U", "program": "dft", "energy_above_hull_meV_per_atom": 0}, "notes_on_the_results": {"notes": ["By their coarse meshes of k-points, the list's energies can be several meV off.", "Spins are opposed in half of the Pu–Pu pairs at 6.03 Å and in half at 6.12 Å. The spins form alternating (101) layers, 5.0 Å apart. With its spins parallel, the net moment is 1.00 μB per formula unit, which counts the spin outside the spheres too.", "This is the lowest state found from five collinear starts. The list's distances and energies, per Pu, are from rougher runs with fewer k-points, on the structure relaxed from parallel spins. With the full k-points, and relaxed only where that promised a gain, this state lies 11.3 meV per Pu below parallel spins. Relaxing this order promised next to no gain, so its structure is the one to which the parallel start relaxed. The list leaves out the state without moments, which lies at +955.", "The electrons with a U may settle in several states, and this is the lowest that a search found in this cell."]}}